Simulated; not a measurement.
{"material": "P4/nmm LaOBr(001) on Fm-3m HfN(100)", "what": "A dielectric film's permittivity, and the inverse capacitance of its ideal interface, calculated in r²SCAN+rVV10", "check_against_measurements": "The interface capacitance from this method failed its check against measurements, so it is only an ideal, abrupt interface's and shouldn't be taken for a real device's. On six measured capacitors it did worse than guessing, being about 60 m²/F too low for two of amorphous Al₂O₃, for which sapphire stood in, and from 7 too low to 9 too high for the others. The permittivities were far better than guessing, but also missed the bars that were set beforehand: the static one through a few crystals with soft modes, and the electronic one narrowly.", "cell": {"method": "Both lattices are from r²SCAN+rVV10 in VASP, and the electrode is strained to fit the film. This is the pair's smallest fit, whose faces needn't be those that would grow. The learned potential PET-MAD, with D3's dispersion, relaxed 32 placings and chose the endings and how the two lie. r²SCAN+rVV10 in our DFT code then relaxed the stack to 0.01 eV/Å, within any symmetry that it nearly had, and with the electrode's last 3 Å held where that potential left it. The DFT runs have no spin. It wasn't searched for unstable modes, and nothing tests whether the two would react.", "film": {"bulk_lattice_lengths_A": [4.143, 4.143, 7.401], "atoms": 150, "thickness_between_outer_atoms_A": 35.2, "plane_at_the_interface_before_relaxing": "5 Br"}, "electrode": {"bulk_lattice_lengths_A": [4.514, 4.514, 4.514], "atoms": 80, "thickness_between_outer_atoms_A": 9.1, "plane_at_the_interface_before_relaxing": "8 Hf and 8 N", "strain_in_the_plane": "+2.6% and +2.6%"}, "shortest_distance_across": "2.95 Å, from the electrode's Hf to the film's Br"}, "with_frozen_ions": {"method": "r²SCAN+rVV10, with electrons and then holes drawn in by a charged sheet over the film. The ions are frozen.", "program": "our DFT code", "no_value": "The gate changed the filling of the film's own levels by more than our limit, which is 2% of the added carriers, with both electrons and holes. That says nothing of a real stack's leakage, since this functional's gaps are too narrow and the levels may belong to the film's cut faces."}, "bulk_crystal": {"method": "The dielectric response of the film's bulk crystal in r²SCAN+rVV10, along the film's normal, at 0 K and in a fixed cell", "program": "our DFT code", "known_error": "Against measurements, the electronic value was 5% too high on average (41 crystals). The static one was a median of 5% off (43), but up to 60% too high where a mode is soft, and over three times too high in rutile.", "pressure_at_this_lattice_GPa": 0.1, "static_permittivity": 11.1, "electronic_permittivity": 4.27}, "structure": {"about": "As relaxed above. The first 150 atoms are the film's.", "cell_in_the_plane_A": [[4.143, 8.287], [-8.287, 4.143]], "symbols": "Br La O O La Br Br La O O La Br Br La O O La Br Br La O O La Br Br La O O La Br Br La O O La Br Br La O O La Br Br La O O La Br Br La O O La Br Br La O O La Br Br La O O La Br Br La O O La Br Br La O O La Br Br La O O La Br Br La O O La Br Br La O O La Br Br La O O La Br Br La O O La Br Br La O O La Br Br La O O La Br Br La O O La Br Br La O O La Br Br La O O La Br Br La O O La Br Br La O O La Br Hf N Hf N Hf N Hf N Hf N Hf N Hf N Hf N Hf N Hf N Hf N Hf N Hf N Hf N Hf N Hf N Hf N Hf N Hf N Hf N Hf N Hf N Hf N Hf N Hf N Hf N Hf N Hf N Hf N Hf N Hf N Hf N Hf N Hf N Hf N Hf N Hf N Hf N Hf N Hf N", "positions_A": "-2.07 4.14 53.13; -4.14 6.21 51.54; -4.14 4.14 50.35; -2.07 6.21 50.35; -2.07 4.14 49.15; -4.14 6.21 47.66; -2.07 4.14 45.62; -4.14 6.21 44.13; -4.14 4.14 42.93; -2.07 6.21 42.93; -2.07 4.14 41.74; -4.14 6.21 40.24; -2.07 4.14 38.21; -4.14 6.21 36.72; -4.14 4.14 35.52; -2.07 6.21 35.52; -2.07 4.14 34.33; -4.14 6.21 32.83; -2.07 4.14 30.80; -4.14 6.21 29.32; -4.14 4.14 28.11; -2.07 6.21 28.11; -2.07 4.14 26.93; -4.14 6.21 25.41; -2.06 4.13 23.39; -4.14 6.21 21.96; -4.13 4.15 20.73; -2.08 6.22 20.73; -2.07 4.16 19.55; -4.14 6.21 17.91; -2.07 8.28 53.13; -4.14 10.35 51.54; -4.14 8.28 50.35; -2.07 10.35 50.35; -2.07 8.28 49.15; -4.14 10.35 47.66; -2.07 8.28 45.62; -4.14 10.35 44.13; -4.14 8.28 42.93; -2.07 10.35 42.93; -2.07 8.28 41.74; -4.14 10.35 40.24; -2.07 8.28 38.21; -4.14 10.35 36.72; -4.14 8.28 35.52; -2.07 10.35 35.52; -2.07 8.28 34.33; -4.14 10.35 32.83; -2.07 8.28 30.80; -4.14 10.35 29.32; -4.14 8.28 28.11; -2.07 10.35 28.11; -2.07 8.28 26.93; -4.15 10.35 25.42; -2.06 8.29 23.39; -4.15 10.36 21.92; -4.15 8.27 20.73; -2.07 10.35 20.70; -2.09 8.28 19.55; -4.22 10.19 17.93; -6.21 4.14 53.13; 0.00 2.07 51.54; -8.28 4.14 50.35; -6.21 6.21 50.35; -6.21 4.14 49.15; 0.00 2.07 47.66; -6.21 4.14 45.62; 0.00 2.07 44.13; 0.00 0.00 42.93; -6.21 6.21 42.93; -6.21 4.14 41.74; 0.00 2.07 40.24; -6.21 4.14 38.21; 0.00 2.07 36.72; 0.00 0.00 35.52; -6.21 6.21 35.52; -6.21 4.14 34.33; 0.00 2.07 32.83; -6.21 4.14 30.80; 0.00 2.07 29.32; 0.00 -0.01 28.12; -6.21 6.21 28.11; -6.21 4.14 26.93; 0.00 2.06 25.42; -6.22 4.13 23.39; 0.00 2.06 21.92; -4.14 12.41 20.69; -6.20 6.20 20.73; -6.20 4.14 19.55; 0.17 1.99 17.93; 2.07 4.14 53.13; 0.00 6.21 51.54; 0.00 4.14 50.35; 2.07 6.21 50.35; 2.07 4.14 49.15; 0.00 6.21 47.66; 2.07 4.14 45.62; 0.00 6.21 44.13; 0.00 4.14 42.93; 2.07 6.21 42.93; 2.07 4.14 41.74; 0.00 6.21 40.24; 2.07 4.14 38.21; 0.00 6.21 36.72; 0.00 4.14 35.52; 2.07 6.21 35.52; 2.07 4.14 34.33; 0.00 6.21 32.83; 2.07 4.14 30.80; 0.00 6.21 29.32; 0.00 4.14 28.11; 2.07 6.21 28.12; 2.07 4.14 26.93; 0.00 6.21 25.42; 2.06 4.15 23.39; 0.01 6.22 21.92; 0.00 4.14 20.70; 2.06 6.21 20.69; -6.21 8.27 19.55; -0.16 6.29 17.93; 2.07 8.28 53.13; -4.14 2.07 51.54; 0.00 8.28 50.35; -2.07 2.07 50.35; 2.07 8.28 49.15; -4.14 2.07 47.66; 2.07 8.28 45.62; -4.14 2.07 44.13; 0.00 8.28 42.93; -2.07 2.07 42.93; 2.07 8.28 41.74; -4.14 2.07 40.24; 2.07 8.28 38.21; -4.14 2.07 36.72; 0.00 8.28 35.52; -2.07 2.07 35.52; 2.07 8.28 34.33; -4.14 2.07 32.83; 2.07 8.28 30.80; -4.14 2.07 29.32; 0.00 8.28 28.12; -2.07 2.07 28.12; 2.07 8.28 26.93; -4.14 2.07 25.42; 2.07 8.28 23.38; -4.13 2.06 21.92; 0.00 8.30 20.69; -2.06 2.07 20.69; 2.07 8.28 19.50; -4.07 2.23 17.93; -7.25 5.17 6.18; -5.18 4.14 6.00; -5.18 4.14 8.32; -7.25 5.17 8.29; -7.24 5.18 10.53; -5.17 4.14 10.55; -5.18 4.16 12.78; -7.25 5.18 12.79; -7.28 5.19 14.93; -5.18 4.13 15.05; -5.18 9.32 6.18; -3.10 8.28 6.00; -3.10 8.28 8.32; -5.18 9.32 8.29; -5.17 9.31 10.53; -3.11 8.28 10.55; -3.11 8.26 12.78; -5.18 9.32 12.79; -5.16 9.35 14.93; -3.10 8.29 15.05; -2.07 10.35 6.18; 0.00 9.32 6.00; 0.00 9.32 8.32; -2.07 10.35 8.29; -2.07 10.35 10.53; 0.00 9.32 10.53; -0.01 9.32 12.75; -2.07 10.35 12.78; -2.07 10.35 14.90; 0.00 9.29 14.99; -3.10 3.10 6.18; -1.03 2.07 6.00; -1.03 2.07 8.32; -3.10 3.10 8.29; -3.11 3.11 10.53; -1.03 2.07 10.53; -1.03 2.08 12.75; -3.11 3.10 12.79; -3.12 3.07 14.93; -1.06 2.07 14.99; -4.14 6.21 6.18; -2.07 5.17 6.00; -2.07 5.17 8.32; -4.14 6.21 8.29; -4.14 6.21 10.54; -2.07 5.18 10.55; -2.09 5.18 12.78; -4.14 6.21 12.79; -4.14 6.21 14.96; -2.06 5.17 15.05; -1.03 7.25 6.18; 1.04 6.21 6.00; 1.04 6.21 8.32; -1.03 7.25 8.29; -1.04 7.24 10.53; 1.04 6.21 10.53; 1.04 6.20 12.75; -1.03 7.25 12.79; -1.00 7.23 14.93; 1.06 6.21 14.99; 2.07 8.28 6.18; -4.14 11.39 6.00; -4.14 11.39 8.32; 2.07 8.28 8.29; 2.07 8.28 10.52; -4.14 11.39 10.53; -4.13 11.39 12.75; 2.07 8.28 12.78; 2.07 8.28 14.88; -4.14 11.41 14.99; 0.00 4.14 6.18; -6.21 7.25 6.00; -6.21 7.25 8.32; 0.00 4.14 8.29; 0.00 4.14 10.53; -6.21 7.24 10.55; -6.19 7.24 12.78; 0.00 4.14 12.78; 0.00 4.14 14.90; -6.22 7.25 15.05"}, "run_times": ["structure search with the learned potential PET-MAD and D3 (230 atoms): 219 s on 16 vCPUs (AMD EPYC).", "r²SCAN+rVV10 relaxation of the stack in our DFT code (230 atoms): 992 s on 16 vCPUs (AMD EPYC).", "r²SCAN+rVV10 gating of the stack with frozen ions in our DFT code, 2 runs (230 atoms): 703 to 812 s each on 32 vCPUs (AMD EPYC).", "r²SCAN+rVV10 dielectric response of the bulk crystal in our DFT code (6 atoms): 66 s on 16 vCPUs (Intel Xeon)."]}